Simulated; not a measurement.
{"formula": "Ag4MgMo2Te8O24", "space_group": "P1", "property": "orbital make-up of the electronic states", "method": {"name": "r²SCAN+U (U = 2.7 eV on Mo), with Löwdin's projections of the states", "program": "our DFT code", "known_error": "In our tests on eleven compounds of Cr to Ni, VASP's U, which acts on other orbitals than our DFT code's, gave the d states 1 to 9 points more of the valence edge, in one made the lowest empty state another band's, and moved the d states' centre up by up to 0.4 eV and the anion's p down by up to 0.6 in the five where those were compared, while another choice of orbitals often changes a share by 10 to 60% of itself."}, "notes": ["Our DFT code projects the states on free atoms' orbitals, made orthogonal by Löwdin's method, and our own script averages over energy, so counts and shares are approximate.", "A shell's centre is the mean energy of the middle 80% of its filled states, over all its element's atoms, and its marks are the means around their 10% and 90% points. Its count includes its share of the bonds, so a formally empty shell has one too.", "What a shell has below the lowest energy that is counted, as in the 2s bands of N, O and F, is left out, so its count can be short.", "Energies are from the valence-band top, and states are counted down to −12 eV, or −17 for Te 5s. A shell may have gaps between its marks, so its centre is a mean and needn't be a level. Weight in a distant band can pull a mark far out, and the centre too.", "The U lowers the filled states of the shell that it acts on and raises the empty ones, so these figures depend on its size.", "The shares of the highest filled and the lowest empty state are means over any states that are degenerate with them. Those within 0.3 eV can differ, since a flatter band nearby can outweigh that state.", "The rest of the states lies in shells that aren't named, such as most elements' outer s, or in no orbital, as between the atoms. Most metals' empty p shells aren't projected on, so their neighbours' counts and shares take in part of that weight.", "These states are calculated without spin–orbit coupling, which would split Te 5p.", "The remaining notes are on the crystal's structure and ground state.", "The gap in r²SCAN+U may be too narrow, but a U on Mo or W can also open a gap in a crystal that is really a metal.", "r²SCAN+U can choose the wrong magnetic order, or give one to a crystal that really has none.", "A U can give moments to a compound with one d electron that really has none, as it does the metal SrVO₃, and VO₂, whose ions really pair."], "caution": "The crystal's structure or ground state is in some doubt; see the notes after the results.", "structure": {"cell": {"a": 5.593, "b": 9.311, "c": 11.802, "alpha": 102.3, "beta": 91.32, "gamma": 107.86}, "sites": [["Ag", "1a", 0, 0, 0], ["Ag", "1a", -0.035, 0.8591, 0.5484], ["Ag", "1a", 0.4496, 0.8612, 0.0236], ["Ag", "1a", 0.5051, 0.93, 0.2659], ["Mg", "1a", 0.5237, 0.0215, 0.5525], ["Mo", "1a", 0.3335, 0.4331, 0.0196], ["Mo", "1a", 0.6649, 0.4451, 0.5454], ["Te", "1a", 0.0693, 0.2704, 0.6857], ["Te", "1a", 0.1833, 0.1419, 0.375], ["Te", "1a", 0.3279, 0.6238, 0.3762], ["Te", "1a", 0.4877, 0.1258, 0.8365], ["Te", "1a", 0.4985, 0.7548, 0.7224], ["Te", "1a", 0.7065, 0.2663, 0.1892], ["Te", "1a", 0.8446, 0.721, 0.1839], ["Te", "1a", 0.9117, 0.6001, 0.8726], ["O", "1a", 0.0077, 0.7324, 0.0289], ["O", "1a", 0.1043, 0.4001, 0.1154], ["O", "1a", 0.1375, 0.4812, 0.9012], ["O", "1a", 0.2117, 0.95, 0.3892], ["O", "1a", 0.2518, 0.2126, 0.9231], ["O", "1a", 0.3031, 0.9263, 0.8502], ["O", "1a", 0.3352, 0.1092, 0.6841], ["O", "1a", 0.3385, 0.4143, 0.6412], ["O", "1a", 0.3733, 0.1508, 0.2328], ["O", "1a", 0.3628, 0.7743, 0.5134], ["O", "1a", 0.4097, 0.4635, 0.4229], ["O", "1a", 0.4903, 0.2173, 0.4783], ["O", "1a", 0.5181, 0.6589, 0.0984], ["O", "1a", 0.5988, 0.4158, 0.1406], ["O", "1a", 0.63, 0.4583, 0.9118], ["O", "1a", 0.6702, 0.1245, 0.0497], ["O", "1a", 0.6612, 0.729, 0.3414], ["O", "1a", 0.6749, 0.7676, 0.8651], ["O", "1a", 0.6751, 0.9529, 0.6976], ["O", "1a", 0.7335, 0.664, 0.6364], ["O", "1a", 0.8395, 0.3941, 0.6731], ["O", "1a", 0.8726, 0.9313, 0.2], ["O", "1a", 0.9051, 0.4787, 0.4569], ["O", "1a", 0.9245, 0.1282, 0.5377]], "relaxed_in": "r²SCAN+U (U = 2.7 eV on Mo)", "starting_structure": "a calculated one from the Materials Project"}, "values": {"filled_shells": {"Ag 4d": {"electrons_per_atom": 9.9, "centre_eV": -2.08, "lower_mark_eV": -4.0, "upper_mark_eV": -0.8}, "Mo 4d": {"electrons_per_atom": 3.5, "centre_eV": -4.57, "lower_mark_eV": -6.9, "upper_mark_eV": -0.7}, "Te 5s": {"electrons_per_atom": 1.4, "centre_eV": -8.98, "lower_mark_eV": -11.7, "upper_mark_eV": -1.8}, "Te 5p": {"electrons_per_atom": 1.9, "centre_eV": -5.15, "lower_mark_eV": -7.3, "upper_mark_eV": -1.8}, "O 2p": {"electrons_per_atom": 5.0, "centre_eV": -3.72, "lower_mark_eV": -6.9, "upper_mark_eV": -1.4}}, "shares_within_0.3_eV_of_the_valence_band_top_percent": {"O 2p": 47, "Mo 4d": 35, "Ag 4d": 6, "Te 5p": 5, "Te 5s": 3, "the rest": 4}, "shares_within_0.3_eV_of_the_conduction_band_bottom_percent": {"Mo 4d": 53, "O 2p": 28, "Te 5p": 10, "the rest": 8}, "shares_of_the_highest_filled_state_percent": {"O 2p": 49, "Mo 4d": 29, "Ag 4d": 10, "Te 5p": 6, "Te 5s": 3, "the rest": 4}, "shares_of_the_lowest_empty_state_percent": {"Mo 4d": 55, "O 2p": 29, "Te 5p": 7, "Te 5s": 1, "the rest": 7}}, "ground_state": {"method": "r²SCAN+U", "program": "our DFT code", "energy_above_hull_meV_per_atom": 60, "magnetic_order": "ferrimagnetic", "kind_of_order_is_decided_in_this_method": false}, "notes_on_the_results": {"notes": ["The remaining notes are on the crystal's structure and ground state.", "The crystal's relaxation moved far from the starting structure.", "Started from a learned potential's guess instead, DFT relaxes the crystal into another form, with space group P1 and 14.73 Å³ per atom, which is 9 meV per atom lower, and which the energy above the hull doesn't count.", "Its opposed Mo moments are equal, as in an antiferromagnet, and it counts as ferrimagnetic only because no symmetry relates their sites.", "The electrons with a U may settle in several states, and this is the lowest that a search found in this cell."]}, "run_times": {"this_property": ["Our DFT code, r²SCAN+U single point with density of states (39 atoms, 45 k-points, 385-point k-mesh for the density of states, spin-polarised): 13 min on 16 vCPUs (AMD EPYC)."]}}